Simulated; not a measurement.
{"formula": "Ti3Mn4Ge4", "space_group": "Immm", "property": "Bader charges", "method": {"name": "r²SCAN, with Bader's analysis of the density", "program": "our DFT code", "known_error": "In our tests on over 100 crystals, our DFT code's and VASP's mean charges of an element differed by 0.01 e in the median, and by about 0.3 e at most, in perchlorates, where our DFT code's match a calculation with all the electrons."}, "notes": ["Sites are numbered by element in the order of the structure's list, and are given only where an element's atoms differ by 0.05 e or more.", "A Bader charge is not an oxidation state: in a salt it's usually smaller, and in an alloy it also counts how the atoms share the space.", "Our own script averages the atoms' charges, and gives any maximum of the density on a bond between two like atoms of a non-metal or metalloid to those atoms.", "Electrons between the atoms, as in an electride, count as an atom's unless the density has a maximum there.", "The remaining notes are on the crystal's structure and ground state.", "r²SCAN can give a metal moments that are too large, or that the real one lacks, and can choose the wrong order."], "caution": "The crystal's structure or ground state is in some doubt; see the notes after the results.", "values": {"mean_charges_e": {"Ti": 1.31, "Mn": 0.2, "Ge": -1.18}, "charges_of_unlike_sites_e": {"Ti1": 1.34, "Ti2": 1.29, "Ge1": -1.27, "Ge2": -1.1}, "mean_basin_volumes_Å3": {"Ti": 11.6, "Mn": 13.1, "Ge": 19.9}}, "structure": {"cell": {"a": 3.646, "b": 6.996, "c": 13.075}, "sites": [["Ti", "2a", 0, 0, 0], ["Ti", "4j", 0.5, 0, 0.3809], ["Mn", "8l", 0, 0.3, 0.3259], ["Ge", "4h", 0, 0.1948, 0.5], ["Ge", "4i", 0, 0, 0.2266]], "relaxed_in": "r²SCAN", "starting_structure": "a calculated one from the Alexandria database"}, "ground_state": {"method": "r²SCAN", "program": "our DFT code", "energy_above_hull_meV_per_atom": 128, "magnetic_order": "ferrimagnetic", "kind_of_order_is_decided_in_this_method": false}, "notes_on_the_results": {"notes": ["The remaining notes are on the crystal's structure and ground state.", "The magnetic order is undecided, since the lowest states are too close to rank with confidence."]}, "run_times": {"this_property": ["Our DFT code, r²SCAN single point with Bader charges (11 atoms, 768 k-points, spin-polarised): 87 s on 16 vCPUs (Intel Xeon)."]}}